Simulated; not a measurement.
{"formula": "NaZnSiO3(OH)", "space_group": "P2_12_12_1", "property": "effective masses", "method": {"name": "r²SCAN without spin–orbit coupling or phonons, as the bare bands' conductivity masses, averaged over each edge's carriers at 300 K", "program": "The DFT code and BoltzTraP2 26.3.1", "known_error": "We have no test on bands as narrow as its holes', whose masses depend strongly on the functional, and whose real carriers often hop as small polarons, while in our tests the electrons' masses of 12 semiconductors were 8% off HSE06's."}, "notes": ["A carrier's mass is the harmonic mean over directions.", "The distance to the next band is the least at one k-point, among the states within 0.1 eV of the edge.", "The remaining notes are on the crystal's structure and ground state.", "The gap in r²SCAN is typically 20 to 30% too narrow, by our tests."], "structure": {"cell": {"a": 5.143, "b": 7.648, "c": 9.359}, "sites": [["Na", "4a", 0.0263, 0.2085, 0.3342], ["Zn", "4a", 0.0224, 0.1102, 0.9897], ["H", "4a", 0.0252, 0.2815, 0.6232], ["Si", "4a", 0.0111, 0.4853, 0.8386], ["O", "4a", 0.0815, 0.9625, 0.8263], ["O", "4a", 0.107, 0.1683, 0.5912], ["O", "4a", 0.1321, 0.832, 0.5691], ["O", "4a", 0.1752, 0.5187, 0.3501]], "relaxed_in": "r²SCAN", "starting_structure": "a calculated one from the Materials Project"}, "values": {"electron_mass_mₑ": 0.46, "electron_masses_by_direction_mₑ": {"along c": 0.44, "along b": 0.46, "along a": 0.48}, "electron_density_of_states_mass_mₑ": 0.45, "effective_density_of_conduction_states_at_300_K_per_cm3": 7.7e+18, "conduction_bottom_at": "Γ", "distance_to_the_next_conduction_band_eV": 1.88, "hole_mass_mₑ": 3.2, "hole_masses_by_direction_mₑ": {"along c": 1.9, "along b": 3.3, "along a": 8.1}, "hole_density_of_states_mass_mₑ": 4.1, "effective_density_of_valence_states_at_300_K_per_cm3": 2.1e+20, "valence_top_at": "Γ", "distance_to_the_next_valence_band_eV": 0.0}, "ground_state": {"method": "r²SCAN", "program": "dft", "energy_above_hull_meV_per_atom": 0, "magnetic_order": "none"}, "run_times": {"this_property": ["r²SCAN single point with band energies, 6 runs (32 atoms, 45 k-points): from 16 s (bands at 36 k-points) to 57 s (bands at 320 k-points) on 16 vCPUs (AMD EPYC), summing to 3.8 min.", "BoltzTraP2, band interpolation and Boltzmann transport (32 atoms, 9 bands, 481 irreducible k-points): 10 s on 4 vCPUs (Intel Xeon).", "Together these used 61 vCPU-minutes."]}}